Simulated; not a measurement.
{"formula": "Ra3Si6O9N4", "space_group": "P3", "property": "refractive index and optical absorption", "method": {"name": "r²SCAN by independent particles, moved to HSE06's gap, without excitons, local fields, phonons or spin–orbit coupling", "program": "dft", "known_error": "In our tests on 54 crystals with direct gaps over 1.2 eV, it missed the refractive index measured below the gap by 3% on average, while Abbe numbers were about a quarter too high, and absorption near the edge was often only half the measured."}, "notes": ["The remaining notes are on the crystal's structure and ground state.", "Nearly all the compounds of Ra from which the hull is built are copies of like elements' compounds, so a missing competing phase is likelier than usual.", "The gap in r²SCAN is typically 20 to 30% too narrow, by our tests."], "caution": "Some of these results are doubtful; see the notes after them.", "values": {"refractive_index_at_long_wavelengths": 1.76, "electronic_permittivity": 3.09, "refractive_index_at_589_nm": 1.78, "refractive_index_at_589_nm_by_polarisation": {"across c": 1.78, "along c": 1.77}, "birefringence_at_long_wavelengths": 0.006, "birefringence_at_589_nm": 0.007, "abbe_number": 61, "onset_of_direct_absorption_at_1_per_μm_eV": 6.73, "onset_above_band_gap_eV": 1.06, "onset_of_direct_absorption_at_10_per_μm_eV": 7.39, "direct_absorption_at_589_nm_per_μm": 0, "efficiency_of_an_ideal_solar_cell_0.5_μm_thick_by_direct_absorption_percent": 0.0}, "structure": {"cell": {"a": 7.319, "c": 6.946}, "sites": [["Ra", "1a", 0, 0, 0], ["Ra", "1b", "1/3", "2/3", 0.127], ["Ra", "1c", "2/3", "1/3", 0.1969], ["Si", "3d", 0.0411, 0.789, 0.4914], ["Si", "3d", 0.453, 0.0765, 0.6964], ["O", "3d", 0.0143, 0.7272, 0.2681], ["O", "3d", 0.1178, 0.4079, 0.5536], ["O", "3d", 0.4001, 0.023, 0.9193], ["N", "1a", 0, 0, 0.5404], ["N", "3d", 0.4261, 0.2945, 0.6313]], "relaxed_in": "r²SCAN", "starting_structure": "a guess, made by putting other elements into another crystal's structure, with its cell estimated from like compounds, by learned potentials and a fit to DFT's volumes"}, "ground_state": {"method": "r²SCAN", "program": "dft", "energy_above_hull_meV_per_atom": 0, "magnetic_order": "none"}, "notes_on_the_results": {"notes": ["Every transition is moved up by 0.92 eV, which makes the least direct gap 5.91 eV, as in HSE06. The band gap in HSE06 is 5.67 eV, and without phonons nothing is absorbed between the two.", "The transition across r²SCAN's least direct gap, at Γ, is weak: its Kane energy 2|p|²/m is 0.02 eV, as a mean over polarisations (0.03 across c and 0.00 along c). That is summed over the 2 transitions within about 0.03 eV of the lowest. The first transition at that point whose mean Kane energy is 1 eV or more lies 0.91 eV higher.", "Direct absorption that is under 1 per μm, but can still matter in a thick piece, begins at the least direct gap of 5.91 eV.", "The polarisations' onsets lie close together: their spread, from where one reaches 1 per μm to where all do, is 0.03 eV.", "Up to 13 eV, the mean ε₂, smoothed by 0.1 eV, has peaks of 3.5 at 9.8 eV and 3.8 at 11.2 eV.", "Spin–orbit coupling, which is left out, narrows the least direct gap by 0.06 eV, and may move the onsets by as much.", "The onsets share the error of HSE06's gap. In our tests on crystals other than halides to which it gave 4 to 6 eV, HSE06 missed 14 measured band gaps by 0.4 eV on average, nearly always too narrow, and 28 edges of absorption by as much, either way."]}, "run_times": {"this_property": ["HSE06 single point with band energies (22 atoms, 18 k-points, bands at 4 k-points): 29 s on 16 vCPUs (AMD EPYC).", "r²SCAN single point with independent-particle optics, 2 runs (22 atoms, 4×4×4 k-mesh): 68 s (1 k-point for the optics, 58 empty bands) and 27 min (83 empty bands, k·p interpolation between the k-points) on 4 vCPUs (Intel Xeon).", "Together these used 2.0 vCPU-hours."]}}